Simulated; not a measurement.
{"material": "amorphous SiO₂/largely crystalline HfO₂ with an oxide layer of 75% V and 25% Sn", "family": "dipole layers between amorphous silica and largely crystalline hafnia", "design": {"dopant": "Sn", "codopant": "V", "share": 75}, "added_cations_1e14_per_cm2": {"Sn": 1.81, "V": 5.44}, "method": "Learned potentials made this structure. NEP89 quenched the two films, and PET-MAD relaxed them, and then, with every mass set to 25 u, melted the middle of the stack at 5000 K, held it at 3200 K for 4.5 ps, cooled it to 1400 K in 9 ps and then to 100 K, and relaxed it. r²SCAN at 500 eV (PAW, Γ point, dipole correction) then relaxed it for up to 12 steps, towards 0.12 eV/Å. Atoms tagged 0 stayed where the potentials put them, and those tagged 2 moved as one body. The undoped stacks' and crystalline oxides' values were calculated beforehand in the DFT code, with the same PAW files. A threshold shift is the vacuum step of a blank, which is the same stack with a layer of HfO₂, less this stack's.", "check_against_measurements": "This method missed its check: for six elements, differences between mean shifts were 0.32 V off, where 0.25 was allowed and predicting no change gives 0.44. That supports a large change's direction, and not its size. The other quantities are unchecked. No measured shift was compared for Sn. No measured shift was compared for V.", "limits": "There is no silicon channel, gate metal or fixed charge, and the layer was put at the interface by hand. The potentials have no explicit long-range electrostatics. PET-MAD's energies favour large dipoles more than r²SCAN's do, so it probably exaggerates differences between layers. The slab's free faces can set its gap. The melt's height is fixed by an assumed volume for each oxide, which the added thickness mostly repeats.", "note": "This is one small glass. Its step scatters from glass to glass by 0.6 to 1.2 V, depending on the layer, so only the mean of many is a prediction. A state's shares are as the DFT code divides it among the atoms, and another division would give other shares.", "zero_of_the_shifts": "The blank only adds HfO₂ to HfO₂, which should shift nothing, yet its vacuum step lies 0.26 ± 0.05 V from that of the stack with no layer, for an unknown cause. So the zero of these shifts is unsure by about that much, and those from the blank were mostly more negative than the measured ones. This layer's mean shift is negative from the blank and positive from the stack with no layer, so the calculation doesn't show which way it moves a threshold.", "threshold_shift_of_all_cells_V": {"mean": -0.144, "standard_error": 0.078, "cells": 119, "mean_from_the_stack_with_no_layer": 0.134}, "r2SCAN": {"vacuum_step_hafnia_less_silica_eV": -2.331, "slab_gap_eV": 1.471, "highest_filled_state_shares": {"O": 0.96, "Si": 0.0, "Hf": 0.01, "V": 0.02, "Sn": 0.01}, "lowest_empty_state_shares": {"O": 0.24, "Si": 0.0, "Hf": 0.03, "V": 0.73, "Sn": 0.0}, "threshold_shift_V": 1.324, "largest_force_left_eV_per_angstrom": 0.069, "dopants": {"Sn": {"effective_coordination_number": 4.95, "oxygen_bond_angstrom": 2.029, "share_of_its_oxygens_on_Si": 0.1, "share_of_its_oxygens_on_Hf": 0.6}, "V": {"effective_coordination_number": 3.9, "oxygen_bond_angstrom": 1.725, "share_of_its_oxygens_on_Si": 0.04, "share_of_its_oxygens_on_Hf": 0.67}}, "Si_O_Si_bridges": 47, "oxygens_on_one_Si": 2, "O_O_bonds": 0}, "structure_from_the_learned_potentials": {"cell_angstrom": [10.5, 10.5, 30.0], "elements": "O Si O Si O O O O O O Si O Si O O O O Si O Si O O O Si O O Si O O O O Si Si Si O O Si O Si O O O O O O O Si Si Si O Si O Si Si O Si O O O O Si O Si Si O O O O O O Si O O Hf O O Hf Hf Hf Hf O Hf O O Hf O Hf Hf Hf Hf O Hf O O O Hf O O Hf Hf O O O O O O O O O O O Hf Hf O O O O O Hf O Hf Hf O Hf Hf O O O Hf O O O O O O O Hf O O O O O O O V O O O O O O O V V O O O V V O O V O O O Sn O Sn O O O", "tags": "011100111010010010100100011001100000111000110001110100000111101111111011211212222112122221111221122112222122121211212221211211122221121111121211111111111111111111111111111", "positions_angstrom": [[3.092, 1.121, 7.671], [0.918, 9.391, 10.434], [5.256, 5.924, 9.998], [6.052, 9.153, 11.086], [2.183, 6.984, 5.88], [3.866, 6.94, 7.921], [3.211, 0.991, 11.686], [10.39, 8.226, 9.998], [3.675, 9.753, 13.536], [9.058, 6.115, 8.589], [3.31, 9.897, 11.981], [5.565, 9.463, 7.513], [1.804, 0.98, 8.637], [10.381, 5.756, 10.63], [3.583, 2.873, 5.857], [0.832, 9.074, 6.519], [9.728, 2.538, 10.308], [8.568, 6.41, 7.079], [1.891, 9.979, 9.275], [7.041, 9.083, 8.074], [3.903, 4.361, 8.154], [7.284, 8.043, 14.41], [1.005, 6.893, 8.192], [4.42, 4.039, 6.64], [9.868, 6.897, 6.19], [6.131, 7.703, 11.79], [7.389, 1.271, 11.872], [9.535, 0.22, 5.51], [8.294, 2.97, 8.14], [1.885, 2.143, 9.743], [4.465, 9.409, 10.938], [8.001, 0.454, 6.043], [0.483, 0.132, 6.245], [3.167, 1.306, 6.066], [6.786, 10.088, 5.305], [8.024, 4.979, 6.456], [2.735, 5.202, 11.663], [6.511, 5.29, 12.395], [7.57, 4.139, 12.048], [7.524, 7.674, 7.321], [7.779, 2.079, 5.865], [0.487, 0.898, 7.692], [6.894, 9.042, 9.687], [9.113, 4.442, 12.536], [7.997, 10.326, 7.572], [5.934, 3.531, 6.847], [3.774, 6.914, 6.276], [8.251, 2.785, 9.713], [2.312, 2.253, 11.32], [1.942, 9.05, 11.65], [7.532, 3.424, 6.788], [3.994, 6.027, 12.296], [3.947, 5.738, 9.027], [5.308, 9.598, 5.916], [4.627, 8.132, 5.565], [0.841, 7.464, 6.668], [4.285, 0.281, 5.498], [7.382, 1.502, 10.244], [6.622, 10.353, 12.067], [10.457, 0.097, 10.837], [10.142, 1.514, 11.504], [4.343, 5.45, 5.812], [10.362, 6.727, 9.362], [5.464, 6.24, 11.609], [7.624, 4.094, 10.416], [1.369, 5.315, 12.544], [3.104, 3.615, 11.612], [2.688, 5.705, 10.091], [8.901, 1.176, 12.477], [1.712, 0.873, 5.434], [10.272, 5.589, 12.242], [6.922, 2.698, 12.533], [3.789, 3.069, 22.688], [6.55, 8.295, 19.332], [2.486, 6.632, 19.056], [8.989, 8.315, 24.642], [1.223, 8.281, 19.154], [10.286, 3.064, 24.271], [2.375, 8.316, 23.17], [5.038, 3.064, 24.272], [6.51, 10.064, 22.88], [6.69, 1.57, 19.499], [5.168, 1.174, 20.707], [9.038, 6.564, 22.685], [9.135, 10.038, 20.55], [8.989, 1.317, 24.642], [10.286, 6.564, 24.27], [10.287, 10.063, 24.271], [7.623, 1.314, 23.167], [1.173, 4.984, 18.656], [2.496, 8.27, 21.06], [3.752, 2.955, 20.424], [5.781, 3.47, 20.039], [9.038, 10.063, 22.685], [3.74, 8.317, 24.646], [6.59, 9.229, 15.791], [0.819, 10.13, 14.907], [3.74, 4.821, 24.647], [2.374, 4.818, 23.171], [3.687, 6.663, 20.635], [4.977, 8.379, 20.602], [0.93, 4.815, 24.693], [3.74, 1.318, 24.645], [8.99, 4.816, 24.643], [1.261, 6.566, 22.882], [4.828, 9.924, 18.681], [9.04, 3.065, 22.684], [6.183, 8.314, 24.691], [10.324, 8.401, 20.672], [6.511, 3.064, 22.882], [10.436, 9.744, 18.28], [5.037, 10.064, 24.272], [1.337, 1.128, 18.567], [7.834, 8.266, 21.012], [6.182, 1.314, 24.693], [8.406, 2.804, 18.952], [1.26, 3.065, 22.883], [1.261, 10.066, 22.882], [7.624, 4.814, 23.167], [5.772, 1.597, 17.607], [2.373, 1.316, 23.171], [9.272, 6.552, 20.5], [7.77, 6.519, 19.13], [7.623, 8.315, 23.168], [3.797, 10.142, 20.588], [2.89, 4.774, 21.044], [2.632, 1.384, 21.126], [3.789, 10.066, 22.687], [5.037, 6.564, 24.271], [6.51, 6.564, 22.88], [3.789, 6.567, 22.687], [7.885, 4.775, 20.925], [3.478, 4.242, 18.564], [0.932, 8.315, 24.695], [8.229, 2.987, 16.081], [8.023, 1.412, 21.078], [9.675, 2.952, 20.599], [1.044, 3.015, 19.305], [3.42, 1.701, 18.736], [0.932, 1.314, 24.695], [10.135, 4.354, 17.431], [6.182, 4.813, 24.693], [7.522, 10.143, 19.264], [4.403, 3.686, 16.069], [2.706, 6.925, 16.427], [10.436, 4.843, 20.543], [9.643, 8.028, 15.851], [6.409, 4.557, 17.822], [10.428, 1.059, 20.264], [2.22, 10.022, 19.372], [2.757, 7.564, 14.887], [10.368, 1.509, 17.091], [9.25, 2.92, 17.267], [4.366, 0.628, 17.546], [6.518, 8.174, 17.376], [4.693, 10.073, 16.01], [4.339, 6.316, 16.828], [4.64, 4.635, 17.304], [6.706, 5.006, 19.476], [0.94, 2.17, 12.204], [10.474, 6.665, 18.834], [8.811, 7.142, 14.608], [2.607, 0.616, 16.801], [1.713, 5.603, 16.67], [2.136, 8.403, 17.177], [9.954, 9.982, 16.305], [8.06, 10.443, 16.09], [2.698, 9.686, 15.262], [5.434, 6.078, 19.76], [9.784, 6.885, 13.084], [8.452, 5.729, 15.202]]}, "structure_after_r2SCAN": {"cell_angstrom": [10.5, 10.5, 30.0], "elements": "O Si O Si O O O O O O Si O Si O O O O Si O Si O O O Si O O Si O O O O Si Si Si O O Si O Si O O O O O O O Si Si Si O Si O Si Si O Si O O O O Si O Si Si O O O O O O Si O O Hf O O Hf Hf Hf Hf O Hf O O Hf O Hf Hf Hf Hf O Hf O O O Hf O O Hf Hf O O O O O O O O O O O Hf Hf O O O O O Hf O Hf Hf O Hf Hf O O O Hf O O O O O O O Hf O O O O O O O V O O O O O O O V V O O O V V O O V O O O Sn O Sn O O O", "tags": "011100111010010010100100011001100000111000110001110100000111101111111011211212222112122221111221122112222122121211212221211211122221121111121211111111111111111111111111111", "positions_angstrom": [[3.092, 1.121, 7.671], [0.967, 9.334, 10.456], [5.274, 5.912, 9.984], [6.093, 9.138, 11.063], [2.183, 6.984, 5.88], [3.866, 6.94, 7.921], [3.175, 0.924, 11.704], [10.42, 8.175, 10.045], [3.883, 9.636, 13.411], [9.058, 6.115, 8.589], [3.387, 9.836, 11.898], [5.565, 9.463, 7.513], [1.804, 0.98, 8.637], [10.424, 5.674, 10.591], [3.583, 2.873, 5.857], [0.832, 9.074, 6.519], [9.749, 2.419, 10.266], [8.568, 6.41, 7.079], [1.876, 9.979, 9.279], [7.041, 9.083, 8.074], [3.903, 4.361, 8.154], [7.568, 7.829, 14.308], [1.005, 6.893, 8.192], [4.42, 4.039, 6.64], [9.868, 6.897, 6.19], [6.104, 7.699, 11.792], [7.398, 1.246, 11.87], [9.535, 0.22, 5.51], [8.294, 2.97, 8.14], [1.89, 2.13, 9.752], [4.532, 9.454, 10.81], [8.001, 0.454, 6.043], [0.483, 0.132, 6.245], [3.167, 1.306, 6.066], [6.786, 10.088, 5.305], [8.024, 4.979, 6.456], [2.808, 5.121, 11.645], [6.59, 5.289, 12.36], [7.605, 4.095, 12.03], [7.524, 7.674, 7.321], [7.779, 2.079, 5.865], [0.487, 0.898, 7.692], [6.957, 9.013, 9.688], [9.166, 4.347, 12.501], [7.997, 10.326, 7.572], [5.934, 3.531, 6.847], [3.774, 6.914, 6.276], [8.272, 2.725, 9.698], [2.328, 2.216, 11.321], [2.053, 8.935, 11.601], [7.532, 3.424, 6.788], [4.054, 5.942, 12.297], [3.947, 5.738, 9.027], [5.308, 9.598, 5.916], [4.627, 8.132, 5.565], [0.841, 7.464, 6.668], [4.285, 0.281, 5.498], [7.38, 1.465, 10.245], [6.663, 10.314, 12.078], [10.538, 0.014, 10.987], [10.17, 1.47, 11.518], [4.343, 5.45, 5.812], [10.373, 6.698, 9.36], [5.504, 6.212, 11.591], [7.672, 4.042, 10.408], [1.434, 5.176, 12.51], [3.192, 3.541, 11.583], [2.709, 5.679, 10.102], [8.909, 1.173, 12.478], [1.712, 0.873, 5.434], [10.353, 5.45, 12.188], [6.924, 2.675, 12.529], [4.453, 2.705, 22.528], [7.151, 7.907, 19.183], [3.059, 6.273, 18.903], [9.654, 7.952, 24.482], [1.813, 7.93, 19.057], [10.951, 2.701, 24.11], [3.039, 7.953, 23.01], [5.703, 2.701, 24.112], [7.174, 9.701, 22.72], [7.292, 1.211, 19.329], [5.762, 0.811, 20.511], [9.703, 6.2, 22.524], [9.76, 9.682, 20.34], [9.654, 0.954, 24.482], [10.95, 6.2, 24.11], [10.952, 9.7, 24.111], [8.288, 0.951, 23.007], [1.708, 4.658, 18.44], [3.123, 7.909, 20.896], [4.401, 2.611, 20.281], [6.411, 3.111, 19.89], [9.703, 9.7, 22.525], [4.405, 7.954, 24.486], [7.006, 9.01, 15.718], [1.18, 9.678, 14.904], [4.404, 4.458, 24.486], [3.038, 4.454, 23.011], [4.298, 6.292, 20.461], [5.57, 8.029, 20.401], [1.595, 4.451, 24.532], [4.404, 0.954, 24.485], [9.654, 4.453, 24.483], [1.926, 6.203, 22.721], [5.274, 9.604, 18.485], [9.704, 2.701, 22.524], [6.847, 7.95, 24.53], [10.941, 8.028, 20.583], [7.176, 2.701, 22.722], [10.876, 9.393, 18.287], [5.702, 9.7, 24.111], [1.856, 0.809, 18.438], [8.463, 7.901, 20.844], [6.846, 0.951, 24.533], [8.967, 2.494, 18.762], [1.925, 2.701, 22.723], [1.925, 9.703, 22.722], [8.289, 4.451, 23.007], [6.292, 1.263, 17.464], [3.038, 0.952, 23.011], [9.882, 6.202, 20.35], [8.372, 6.136, 18.96], [8.288, 7.952, 23.007], [4.365, 9.796, 20.416], [3.537, 4.413, 20.904], [3.255, 1.051, 20.971], [4.453, 9.702, 22.527], [5.702, 6.2, 24.11], [7.174, 6.201, 22.72], [4.454, 6.204, 22.526], [8.53, 4.392, 20.753], [4.081, 3.895, 18.416], [1.596, 7.952, 24.534], [8.783, 2.648, 15.893], [8.619, 1.056, 20.901], [10.243, 2.647, 20.425], [1.535, 2.705, 19.076], [3.933, 1.392, 18.594], [1.596, 0.95, 24.534], [10.683, 4.057, 17.185], [6.846, 4.45, 24.532], [8.079, 9.776, 19.112], [4.911, 3.408, 15.882], [3.28, 6.626, 16.322], [11.071, 4.522, 20.385], [9.841, 7.709, 15.926], [6.975, 4.208, 17.653], [11.021, 0.756, 20.176], [2.732, 9.702, 19.264], [3.346, 7.312, 14.803], [10.853, 1.136, 16.989], [9.807, 2.609, 17.075], [4.853, 0.347, 17.401], [6.974, 7.873, 17.251], [5.105, 9.802, 15.856], [4.91, 6.027, 16.729], [5.195, 4.322, 17.132], [7.325, 4.642, 19.286], [0.949, 2.19, 12.2], [11.039, 6.341, 18.663], [9.032, 6.874, 14.616], [3.053, 0.331, 16.684], [2.302, 5.282, 16.483], [2.626, 8.086, 17.071], [10.332, 9.623, 16.304], [8.482, 10.211, 16.084], [3.094, 9.405, 15.18], [6.047, 5.706, 19.611], [9.951, 6.742, 13.088], [8.604, 5.453, 15.148]]}, "run_times": ["melt and quench of 2 cells with the learned potential PET-MAD, 64 runs (171 atoms): 2,137 to 6,844 s each on 4 vCPUs (AMD EPYC, Intel Xeon).", "r²SCAN relaxation, 128 runs (171 atoms): 112 to 1,856 s each on 16 vCPUs (AMD EPYC, Intel Xeon).", "HSE06 single point, 4 runs (171 atoms): 634 to 1,281 s each on 16 vCPUs (AMD EPYC, Intel Xeon)."]}